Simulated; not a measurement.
{"formula": "Sr2P2Se6", "space_group": "R-3", "property": "relaxed structure and formation energy", "method": {"name": "r²SCAN+rVV10", "program": "dft", "known_error": "On layered crystals in our tests, it missed measured formation enthalpies by 0.08 eV per atom and volumes by 1.9% on average. Its competing phases and elements may have used any of our builds. Put on one zero, their energies agreed within 0.13 meV per atom in nine of ten, but about one magnetic run in fifty ended in another state."}, "notes": ["A learned potential took the relaxation's first steps, and DFT finished it. No distortion of lower symmetry was looked for, except any that an order of spins or orbitals brings, so the crystal may be unstable against one.", "The hull is built from a list of measured and predicted phases of these elements, in the same method. Most of those were relaxed by a learned potential and then loosely by DFT, which in a few left the potential's cell as it was.", "The gap in r²SCAN+rVV10 is typically 20 to 30% too narrow, by our tests."], "caution": "Some of these results are doubtful; see the notes after them.", "structure": {"cell": {"a": 6.963, "c": 20.045}, "sites": [["Sr", "6c", 0, 0, 0.2091], ["P", "6c", 0, 0, 0.4446], ["Se", "18f", 0.0063, 0.4334, 0.7478]], "relaxed_in": "r²SCAN+rVV10", "before_relaxation": {"source": "a guess, made by putting other elements into another crystal's structure, and relaxing or resizing it with learned potentials", "space_group": "R-3", "cell": {"a": 6.989, "c": 22.592}, "sites": [["Sr", "6c", 0, 0, 0.1975], ["P", "6c", 0, 0, 0.4501], ["Se", "18f", 0.0017, 0.4217, 0.7557]]}}, "values": {"formation_energy_eV_per_atom": -1.057, "energy_above_hull_meV_per_atom": 88, "cohesive_energy_eV_per_atom": 3.78, "band_gap_eV": 2.46, "gap_is_direct": false, "least_direct_gap_eV": 2.76, "density_g_per_cm3": 4.21, "volume_Å3_per_atom": 28.05, "magnetic_order": "none", "dimensions_of_bonding": 2, "is_polar": false, "nearest_neighbours_Å": {"P–Se": 2.19, "Sr–Se": 3.12}, "neighbours": {"Sr": "6 Se (3 at 3.12 and 3 at 3.27 Å)", "P": "3 Se at 2.19 Å and 1 P at 2.22 Å", "Se": "1 P at 2.19 Å and 2 Sr at 3.12 and 3.27 Å"}, "lowest_mixture_of_other_formulas": [{"formula": "SrSe", "space_group": "Fm-3m", "share_of_atoms": 0.4, "formation_energy_eV_per_atom": -2.388, "structure_is_from": "the Materials Project"}, {"formula": "P2Se3", "space_group": "P2_1/c", "share_of_atoms": 0.375, "formation_energy_eV_per_atom": -0.069, "structure_is_by_analogy": true}, {"formula": "P2Se7", "space_group": "P-1", "share_of_atoms": 0.225, "formation_energy_eV_per_atom": -0.041, "structure_is_by_analogy": true}], "energy_above_that_mixture_meV_per_atom": -67}, "measured": ["Measured on SrPSe3 (P21/c): volume 26.68 Å³/atom (diffraction)."], "notes_on_the_results": {"notes": ["Through its 6 Se, Sr shares edges with 3 Sr, and corners with 6 P. Through its 3 Se, P shares corners with 6 Sr.", "The strongest bonds, judged by their lengths, form layers, and the shortest contact between those is Se–Se at 3.83 Å.", "The formation energy is relative to fcc Sr (ferromagnetic in r²SCAN+rVV10, unlike the real metal; the moments lower that metal by about 8 meV per Sr atom), black P (measured enthalpies usually start from red P or else from white P, which lies higher) and trigonal Se.", "The crystal lies 88 meV per atom above another structure of this formula, a measured one (COD 1536185) in space group P2_1/c. That structure has a formation energy of −1.144 eV per atom and 26.7 Å³ per atom, and is listed with 20 atoms in its primitive cell. On its own mesh of k-points, that structure's gap is 2.7 eV in r²SCAN+rVV10.", "No moments survive from a start with parallel spins.", "The band gap is indirect, from the zone-boundary point k = (0, 0.5, 1) to the zone-boundary point k = (0, 0, 1.5). The least direct gap lies at a point near k = (0.07, 0.02, 1.5). Here k is in the reciprocal axes of the conventional cell."]}, "run_times": {"relaxation_and_ground_state": ["The learned potential PET-MAD, first guess at the structure, which DFT may not use (10 atoms): 12 s on 4 vCPUs (AMD EPYC).", "r²SCAN+rVV10 single point (10 atoms, 36 k-points, spin-polarised): 12 s on 4 vCPUs (AMD EPYC).", "r²SCAN+rVV10 relaxation (10 atoms, 36 k-points, 8 steps): 21 s on 4 vCPUs (AMD EPYC).", "r²SCAN+rVV10 relaxation, 2 runs (10 atoms, 2 steps): 7 s (50 k-points) and 9 s (162 k-points) on 16 vCPUs.", "r²SCAN+rVV10 single point with band energies, 3 runs (10 atoms, 50 k-points): from 9 s (bands at 12 k-points) to 17 s (bands at 37 k-points) on 4 vCPUs (AMD EPYC), summing to 40 s.", "Together these used 9.9 vCPU-minutes."]}}